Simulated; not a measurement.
{"formula": "La6Ag3Ga", "space_group": "P2_1/m", "property": "relaxed structure and formation energy", "method": {"name": "r²SCAN", "program": "dft", "known_error": "On alloys and other crystals with few anions or none in our tests, it missed measured formation enthalpies by 0.05 eV per atom and volumes by 1.5% on average. Its competing phases and elements may have used any of our builds. Put on one zero, their energies agreed within 0.13 meV per atom in nine of ten, but about one magnetic run in fifty ended in another state."}, "notes": ["The hull is built from a list of measured and predicted phases of these elements, in the same method. Most of those were relaxed by a learned potential and then loosely by DFT, which in a few left the potential's cell as it was.", "In our tests the cohesive energies of 22 transition metals missed by 0.4 eV per atom on average, and a compound carries its elements' errors in proportion.", "The states at the Fermi level are averaged over about 0.1 eV.", "A label such as La1 counts that element's sites, in the structure's order.", "The formation energy is relative to double hcp La, fcc Ag and α-Ga.", "Our list of phases has no other structure of this formula, so none was compared."], "structure": {"cell": {"a": 9.605, "b": 5.164, "c": 12.202, "beta": 102.86}, "sites": [["La", "2e", 0.0212, 0.25, 0.0958], ["La", "2e", 0.1558, 0.25, 0.7118], ["La", "2e", 0.3736, 0.25, 0.3648], ["La", "2e", 0.6146, 0.25, 0.1553], ["La", "2e", 0.627, 0.25, 0.8837], ["La", "2e", 0.7874, 0.25, 0.4944], ["Ag", "2e", 0.039, 0.25, 0.3592], ["Ag", "2e", 0.2801, 0.25, 0.9703], ["Ag", "2e", 0.8583, 0.25, 0.7544], ["Ga", "2e", 0.4405, 0.25, 0.6341]], "relaxed_in": "r²SCAN", "before_relaxation": {"source": "a calculated one from the Alexandria database", "space_group": "P2_1/m", "cell": {"a": 9.634, "b": 5.256, "c": 11.932, "beta": 103.97}, "sites": [["La", "2e", 0.009, 0.25, 0.0994], ["La", "2e", 0.1506, 0.25, 0.6912], ["La", "2e", 0.3592, 0.25, 0.3502], ["La", "2e", 0.6129, 0.25, 0.1576], ["La", "2e", 0.6239, 0.25, 0.8862], ["La", "2e", 0.7472, 0.25, 0.4954], ["Ag", "2e", 0.0335, 0.25, 0.3796], ["Ag", "2e", 0.2702, 0.25, 0.966], ["Ag", "2e", 0.8674, 0.25, 0.7647], ["Ga", "2e", 0.4475, 0.25, 0.6274]]}}, "values": {"formation_energy_eV_per_atom": -0.279, "energy_above_hull_meV_per_atom": 34, "cohesive_energy_eV_per_atom": 3.78, "band_gap_eV": 0.0, "states_at_fermi_level_per_eV_per_atom": 0.83, "unenhanced_sommerfeld_coefficient_mJ_per_K2_per_mol_of_atoms": 1.96, "density_g_per_cm3": 6.91, "volume_Å3_per_atom": 29.5, "magnetic_order": "none", "dimensions_of_bonding": 3, "is_polar": false, "nearest_neighbours_Å": {"La–Ag": 3.0, "La–Ga": 3.09}, "neighbours": {"La1": "7 Ag (4 at 3.18 to 3.23 and 3 at 3.83 to 4.11 Å) and 9 La (2 at 3.45 and 7 at 4.08 to 4.22 Å)", "La2": "4 Ag (1 at 3.02, 1 at 3.11 and 2 at 3.19 Å), 1 Ga at 3.09 Å and 5 La (2 at 3.55, 2 at 3.73 and 1 at 3.92 Å)", "La3": "3 Ga (2 at 3.14 and 1 at 3.20 Å), 3 Ag (1 at 3.20 and 2 at 3.51 Å) and 6 La at 3.63 to 3.98 Å", "La4": "3 Ag (2 at 3.28 and 1 at 3.49 Å), 8 La at 3.34 to 4.13 Å and 2 Ga at 3.76 Å", "La5": "4 Ag (1 at 3.00, 2 at 3.15 and 1 at 3.71 Å), 1 Ga at 3.17 Å and 6 La (3 at 3.34 to 3.43 and 3 at 3.98 to 4.08 Å)", "La6": "4 Ag (1 at 3.09, 1 at 3.22 and 2 at 3.36 Å), 2 Ga at 3.52 Å and 7 La at 3.63 to 4.10 Å [1 more Ga at 4.07 Å]", "Ag1 and Ag3": "7 La at 3.00 to 3.51 Å and 2 Ag at 3.19 Å", "Ag2": "10 La at 3.11 to 3.83 Å", "Ga": "9 La at 3.09 to 3.76 Å"}, "shortest_distances_of_other_pairs_Å": {"Ag–Ga": 3.95}, "lowest_mixture_of_other_formulas": [{"formula": "LaAg", "space_group": "Pnma", "share_of_atoms": 0.6, "formation_energy_eV_per_atom": -0.268, "structure_is_by_analogy": true}, {"formula": "La3Ga", "space_group": "P2_1/c", "share_of_atoms": 0.4, "formation_energy_eV_per_atom": -0.38, "structure_is_from": "our own calculations"}], "energy_above_that_mixture_meV_per_atom": 34}, "notes_on_the_results": {"notes": ["DFT reaches this structure both by itself and after a learned potential has taken the relaxation's first steps. No distortion of lower symmetry was looked for, except any that an order of spins or orbitals brings, so the crystal may be unstable against one.", "No lower state came from starting with parallel or opposed spins."]}, "run_times": {"relaxation_and_ground_state": ["The learned potential PET-MAD, first guess at the structure, which DFT may not use (20 atoms): 9 s on 4 vCPUs (AMD EPYC).", "r²SCAN single point, 2 runs (20 atoms, 18 k-points, spin-polarised): 1.8 to 2.3 min each on 4 vCPUs (Intel Xeon).", "r²SCAN single point, 22 runs (20 atoms): from 17 s to 1.7 min (both of those: 60 k-points, spin-polarised, light settings) on 16 vCPUs, summing to 19 min.", "r²SCAN relaxation, 2 runs (20 atoms, 9 steps): 39 s (30 k-points) and 46 s (72 k-points) on 16 vCPUs.", "r²SCAN single point with band energies (20 atoms, 80 k-points, bands at 141 k-points): 83 s on 16 vCPUs (Intel Xeon).", "Together these used 6.0 vCPU-hours."]}}